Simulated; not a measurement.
{"material": "amorphous SiO₂/largely crystalline HfO₂ with an oxide layer of 50% C and 50% Gd", "family": "dipole layers between amorphous silica and largely crystalline hafnia", "design": {"dopant": "Gd", "codopant": "C", "share": 50}, "added_cations_1e14_per_cm2": {"C": 3.63, "Gd": 3.63}, "method": "Learned potentials made this structure. NEP89 quenched the two films, and PET-MAD relaxed them, and then, with every mass set to 25 u, melted the middle of the stack at 5000 K, held it at 3200 K for 4.5 ps, cooled it to 1400 K in 9 ps and then to 100 K, and relaxed it. r²SCAN in VASP at 420 eV (PAW, Γ point, dipole correction) then relaxed it for up to 12 steps, towards 0.12 eV/Å. Atoms tagged 0 stayed where the potentials put them, and those tagged 2 moved as one body. A threshold shift is the vacuum step of a blank, which is the same stack with a layer of HfO₂, less this stack's. The learned potential is poor for open 4f shells, so it melted Y in place of Gd, and only the DFT relaxation tells the two apart. There Gd is trivalent, with its 4f electrons held in the core, so their levels are left out of the gap. In trials with C alone, no chain of bonds joined the silica to the hafnia in 12 of 16 cells. The shift of such a cell is that of two separate faces with the oxide between them, and not of a bonded gate stack. About half of the carbon was free CO₂. Our DFT code has no PAW file of Eu, Gd or Yb with 4f in the core, so VASP calculated these cells. The undoped ones are our DFT code's.", "check_against_measurements": "This method missed its check: for six elements, differences between mean shifts were 0.32 V off, where 0.25 was allowed and predicting no change gives 0.44. That supports a large change's direction, and not its size. The other quantities are unchecked. No measured shift was compared for C. Measured with Gd alone, in other stacks: about −0.35 V from a cap of unknown dose, though +0.11 V without the gate's silicon overlayer (Caraveo-Frescas et al., Applied Physics Letters, 2012).", "limits": "There is no silicon channel, gate metal or fixed charge, and the layer was put at the interface by hand. The potentials have no explicit long-range electrostatics. PET-MAD's energies favour large dipoles more than r²SCAN's do, so it probably exaggerates differences between layers. The slab's free faces can set its gap. The melt's height is fixed by an assumed volume for each oxide, which the added thickness mostly repeats.", "note": "This is one small glass. Its step scatters from glass to glass by 0.6 to 1.2 V, depending on the layer, so only the mean of many is a prediction. A state's shares are of its weight inside VASP's PAW spheres, and another division would give other shares.", "zero_of_the_shifts": "The blank only adds HfO₂ to HfO₂, which should shift nothing, yet its vacuum step lies 0.26 ± 0.05 V from that of the stack with no layer, for an unknown cause. So the zero of these shifts is unsure by about that much, and those from the blank were mostly more negative than the measured ones.", "threshold_shift_of_all_cells_V": {"mean": -0.53, "standard_error": 0.09, "cells": 125, "mean_from_the_stack_with_no_layer": -0.276}, "r2SCAN": {"vacuum_step_hafnia_less_silica_eV": -0.932, "slab_gap_eV": 4.38, "highest_filled_state_shares": {"O": 0.92, "Si": 0.0, "Hf": 0.05, "C": 0.0, "Gd": 0.03}, "lowest_empty_state_shares": {"O": 0.14, "Si": 0.0, "Hf": 0.86, "C": 0.0, "Gd": 0.0}, "threshold_shift_V": -0.996, "largest_force_left_eV_per_angstrom": 0.16, "dopants": {"C": {"effective_coordination_number": 2.71, "oxygen_bond_angstrom": 1.257, "share_of_its_oxygens_on_Si": 0.0, "share_of_its_oxygens_on_Hf": 0.45}, "Gd": {"effective_coordination_number": 5.82, "oxygen_bond_angstrom": 2.295, "share_of_its_oxygens_on_Si": 0.23, "share_of_its_oxygens_on_Hf": 0.59}}, "Si_O_Si_bridges": 45, "oxygens_on_one_Si": 5, "O_O_bonds": 0}, "structure_from_the_learned_potentials": {"cell_angstrom": [10.5, 10.5, 30.0], "elements": "O O O O Si O O Si Si Si O O Si O O O O Si Si O O O O O Si Si O Si O O O O O Si Si Si O Si Si Si Si O O O O O O Si O O O O O O O O O O Si Si Si O O Si O O Si O O O Si O O O O O Hf O O Hf O O O O Hf O O O O O O O Hf O Hf O Hf O O Hf O O Hf Hf Hf Hf O Hf Hf O O Hf O O Hf O O O O O O Hf Hf O Hf O O O O O Hf Hf Hf O O Hf O Hf O O Hf O O O O C O Gd O O C O O Gd O C O Gd Gd O O C O O O O", "tags": "1011010000011000100100010110010101111111100011011001010111101110100100012111122221221221111122111222111211122112121221212111211212122222122112221111111111111111111111", "positions_angstrom": [[2.457, 6.473, 10.39], [8.428, 9.501, 7.519], [1.19, 2.533, 9.767], [9.258, 9.83, 15.925], [6.46, 1.243, 6.042], [8.625, 6.125, 15.348], [7.334, 5.438, 5.759], [0.918, 10.482, 6.557], [5.293, 10.36, 8.287], [8.407, 6.592, 6.218], [3.147, 2.494, 6.126], [9.035, 4.889, 12.847], [7.703, 9.391, 11.187], [2.041, 4.934, 6.096], [6.105, 4.55, 8.009], [6.341, 0.931, 7.635], [5.183, 0.112, 9.847], [0.314, 2.493, 8.369], [7.405, 8.448, 8.214], [2.037, 9.785, 10.218], [0.814, 1.424, 7.279], [8.409, 8.034, 5.387], [5.873, 8.886, 7.826], [4.872, 5.417, 10.215], [0.693, 5.272, 6.963], [4.884, 9.537, 11.009], [3.806, 10.151, 12.029], [3.574, 0.929, 6.171], [9.287, 2.164, 8.762], [4.877, 3.064, 10.267], [3.861, 0.274, 7.646], [4.426, 8.232, 10.077], [2.281, 0.068, 5.659], [0.725, 9.398, 9.36], [1.526, 7.57, 13.711], [10.466, 5.115, 12.211], [2.88, 6.713, 14.158], [0.944, 6.494, 9.765], [9.12, 1.18, 10.094], [4.172, 5.984, 13.439], [2.206, 10.126, 11.805], [7.872, 6.982, 7.71], [10.147, 10.115, 5.608], [5.003, 0.852, 5.372], [8.711, 8.956, 12.34], [0.262, 7.942, 9.846], [0.218, 3.897, 7.628], [5.041, 4.068, 11.577], [1.588, 1.115, 12.044], [9.927, 5.966, 6.192], [1.153, 6.205, 8.191], [6.216, 9.264, 11.845], [7.592, 0.254, 5.382], [1.712, 8.845, 12.688], [3.555, 4.084, 8.136], [7.785, 0.449, 10.595], [0.607, 6.434, 12.983], [4.432, 7.003, 12.196], [0.779, 2.377, 11.381], [6.264, 4.364, 6.377], [3.987, 6.816, 10.672], [10.109, 10.45, 9.765], [0.008, 5.489, 10.598], [4.898, 4.13, 9.05], [9.693, 2.016, 11.359], [6.743, 2.852, 5.928], [3.355, 4.049, 6.51], [0.92, 3.751, 12.234], [0.94, 9.397, 7.761], [4.732, 4.597, 5.822], [8.635, 9.6, 5.91], [7.638, 8.474, 9.815], [4.572, 9.58, 22.812], [0.749, 8.955, 18.402], [0.739, 7.916, 20.738], [3.264, 2.447, 18.897], [9.427, 4.406, 19.095], [7.34, 0.834, 24.572], [2.042, 9.578, 22.606], [0.8, 2.58, 24.194], [7.34, 7.836, 24.584], [7.024, 8.573, 15.527], [7.34, 4.329, 24.578], [4.897, 4.334, 24.62], [7.072, 2.513, 20.539], [4.897, 7.828, 24.623], [4.576, 2.582, 22.807], [8.509, 7.984, 20.903], [8.622, 9.693, 18.834], [8.308, 2.607, 18.906], [0.358, 5.824, 19.384], [3.161, 6.321, 18.937], [6.045, 2.581, 24.201], [9.819, 9.58, 22.815], [1.966, 6.222, 20.51], [2.894, 4.334, 20.847], [2.074, 2.379, 20.471], [4.898, 0.833, 24.623], [7.291, 6.089, 22.623], [6.044, 9.58, 24.204], [8.353, 6.174, 19.133], [3.291, 7.808, 20.986], [7.482, 9.727, 16.919], [0.795, 6.081, 24.197], [9.767, 1.129, 19.178], [1.995, 9.544, 20.435], [0.318, 3.003, 19.591], [3.457, 7.83, 23.092], [6.04, 6.081, 24.204], [9.477, 7.176, 17.101], [8.461, 4.338, 20.945], [8.704, 7.832, 23.105], [8.445, 0.829, 20.96], [7.29, 9.582, 22.619], [6.952, 6.057, 20.491], [4.574, 6.082, 22.804], [10.152, 4.334, 24.625], [3.464, 9.518, 19.104], [2.094, 7.834, 24.57], [6.012, 0.901, 20.037], [9.82, 6.084, 22.811], [9.818, 7.718, 19.276], [7.155, 9.627, 20.376], [3.184, 0.771, 21.045], [3.46, 4.332, 23.089], [3.85, 4.572, 12.551], [1.778, 0.636, 15.156], [2.047, 2.583, 22.606], [5.706, 6.172, 18.885], [2.094, 4.327, 24.563], [4.599, 7.85, 19.262], [3.462, 0.831, 23.089], [8.708, 4.333, 23.104], [10.153, 0.832, 24.623], [9.823, 2.584, 22.811], [0.799, 9.578, 24.196], [0.765, 0.646, 20.392], [8.71, 0.832, 23.101], [2.093, 0.828, 24.56], [5.909, 4.156, 20.462], [0.706, 9.822, 16.549], [2.044, 6.087, 22.61], [10.151, 7.829, 24.628], [7.296, 2.586, 22.617], [6.412, 3.883, 12.27], [6.404, 2.384, 16.668], [6.531, 1.053, 16.769], [4.476, 0.751, 18.172], [6.932, 3.001, 15.726], [4.298, 7.539, 16.646], [9.146, 6.077, 16.532], [5.477, 5.753, 14.307], [3.754, 1.5, 15.939], [7.328, 4.571, 14.104], [9.329, 4.915, 17.059], [4.108, 6.404, 16.536], [5.692, 2.902, 17.598], [8.874, 8.268, 14.395], [4.355, 4.393, 18.897], [0.113, 0.977, 17.473], [2.848, 10.194, 16.806], [2.823, 0.672, 15.89], [5.962, 7.939, 20.747], [0.717, 8.207, 14.972], [3.922, 5.257, 16.516], [6.072, 9.229, 18.447]]}, "structure_after_r2SCAN": {"cell_angstrom": [10.5, 10.5, 30.0], "elements": "O O O O Si O O Si Si Si O O Si O O O O Si Si O O O O O Si Si O Si O O O O O Si Si Si O Si Si Si Si O O O O O O Si O O O O O O O O O O Si Si Si O O Si O O Si O O O Si O O O O O Hf O O Hf O O O O Hf O O O O O O O Hf O Hf O Hf O O Hf O O Hf Hf Hf Hf O Hf Hf O O Hf O O Hf O O O O O O Hf Hf O Hf O O O O O Hf Hf Hf O O Hf O Hf O O Hf O O O O C O Gd O O C O O Gd O C O Gd Gd O O C O O O O", "tags": "1011010000011000100100010110010101111111100011011001010111101110100100012111122221221221111122111222111211122112121221212111211212122222122112221111111111111111111111", "positions_angstrom": [[2.5, 6.457, 10.397], [8.428, 9.501, 7.519], [1.2, 2.522, 9.759], [9.279, 9.692, 15.829], [6.46, 1.243, 6.042], [8.716, 5.995, 15.254], [7.334, 5.438, 5.759], [0.918, 10.482, 6.557], [5.293, 10.36, 8.287], [8.407, 6.592, 6.218], [3.147, 2.494, 6.126], [9.052, 4.888, 12.769], [7.734, 9.389, 11.159], [2.041, 4.934, 6.096], [6.105, 4.55, 8.009], [6.341, 0.931, 7.635], [5.206, 0.098, 9.85], [0.314, 2.493, 8.369], [7.405, 8.448, 8.214], [2.068, 9.774, 10.21], [0.814, 1.424, 7.279], [8.409, 8.034, 5.387], [5.873, 8.886, 7.826], [4.895, 5.392, 10.21], [0.693, 5.272, 6.963], [4.928, 9.522, 11.016], [3.844, 10.128, 12.029], [3.574, 0.929, 6.171], [9.287, 2.164, 8.762], [4.865, 3.033, 10.237], [3.861, 0.274, 7.646], [4.475, 8.21, 10.098], [2.281, 0.068, 5.659], [0.748, 9.391, 9.363], [1.588, 7.512, 13.667], [10.501, 5.088, 12.17], [2.918, 6.629, 14.107], [0.987, 6.488, 9.765], [9.136, 1.171, 10.085], [4.221, 5.902, 13.421], [2.246, 10.102, 11.8], [7.872, 6.982, 7.71], [10.147, 10.115, 5.608], [5.003, 0.852, 5.372], [8.79, 8.948, 12.255], [0.301, 7.934, 9.862], [0.218, 3.897, 7.628], [5.062, 4.005, 11.556], [1.62, 1.088, 12.024], [9.927, 5.966, 6.192], [1.153, 6.205, 8.191], [6.262, 9.259, 11.851], [7.592, 0.254, 5.382], [1.783, 8.793, 12.658], [3.555, 4.084, 8.136], [7.796, 0.444, 10.573], [0.632, 6.411, 12.94], [4.515, 6.933, 12.196], [0.809, 2.35, 11.374], [6.264, 4.364, 6.377], [4.033, 6.793, 10.68], [10.129, 10.442, 9.761], [0.056, 5.455, 10.563], [4.898, 4.13, 9.05], [9.723, 1.986, 11.36], [6.743, 2.852, 5.928], [3.355, 4.049, 6.51], [0.952, 3.728, 12.22], [0.94, 9.397, 7.761], [4.732, 4.597, 5.822], [8.635, 9.6, 5.91], [7.635, 8.461, 9.806], [4.59, 9.432, 22.617], [0.764, 8.883, 18.299], [0.788, 7.761, 20.569], [3.255, 2.283, 18.714], [9.476, 4.247, 18.954], [7.359, 0.686, 24.376], [2.061, 9.43, 22.41], [0.819, 2.432, 23.999], [7.359, 7.688, 24.388], [7.088, 8.358, 15.433], [7.358, 4.181, 24.383], [4.916, 4.186, 24.425], [7.113, 2.364, 20.361], [4.915, 7.68, 24.428], [4.594, 2.434, 22.612], [8.546, 7.832, 20.725], [8.639, 9.55, 18.68], [8.35, 2.464, 18.743], [0.385, 5.664, 19.263], [3.188, 6.181, 18.771], [6.064, 2.433, 24.005], [9.837, 9.432, 22.62], [2.008, 6.071, 20.338], [2.931, 4.184, 20.668], [2.095, 2.226, 20.297], [4.917, 0.685, 24.428], [7.31, 5.941, 22.427], [6.062, 9.432, 24.008], [8.393, 6.015, 18.959], [3.324, 7.658, 20.808], [7.509, 9.552, 16.798], [0.814, 5.933, 24.001], [9.799, 0.984, 19.033], [2.022, 9.395, 20.247], [0.343, 2.844, 19.447], [3.476, 7.682, 22.896], [6.058, 5.933, 24.008], [9.628, 7.018, 16.994], [8.496, 4.185, 20.775], [8.723, 7.684, 22.91], [8.482, 0.686, 20.784], [7.308, 9.434, 22.423], [6.986, 5.908, 20.304], [4.593, 5.934, 22.608], [10.171, 4.186, 24.43], [3.486, 9.335, 18.921], [2.112, 7.686, 24.374], [6.066, 0.745, 19.886], [9.839, 5.936, 22.615], [9.871, 7.564, 19.138], [7.181, 9.472, 20.212], [3.214, 0.619, 20.85], [3.479, 4.184, 22.893], [3.873, 4.503, 12.528], [1.77, 0.537, 14.997], [2.066, 2.435, 22.41], [5.752, 6.038, 18.705], [2.112, 4.18, 24.368], [4.634, 7.691, 19.097], [3.481, 0.683, 22.894], [8.727, 4.185, 22.908], [10.172, 0.684, 24.428], [9.841, 2.436, 22.616], [0.817, 9.43, 24.0], [0.808, 0.506, 20.221], [8.729, 0.684, 22.905], [2.112, 0.68, 24.364], [5.963, 4.006, 20.266], [0.723, 9.73, 16.44], [2.063, 5.939, 22.415], [10.17, 7.681, 24.432], [7.314, 2.438, 22.422], [6.45, 3.817, 12.208], [6.48, 2.194, 16.543], [6.576, 0.865, 16.635], [4.508, 0.589, 18.015], [7.07, 2.808, 15.629], [4.304, 7.41, 16.552], [9.266, 5.924, 16.419], [5.507, 5.633, 14.304], [3.796, 1.368, 15.715], [7.381, 4.426, 14.078], [9.454, 4.754, 16.927], [4.084, 6.27, 16.428], [5.734, 2.731, 17.439], [8.945, 8.14, 14.272], [4.378, 4.232, 18.706], [0.119, 0.884, 17.318], [2.852, 10.097, 16.649], [2.836, 0.566, 15.709], [6.003, 7.781, 20.58], [0.794, 8.136, 14.935], [3.858, 5.119, 16.383], [6.104, 9.066, 18.309]]}, "run_times": ["melt and quench of 2 cells with the learned potential PET-MAD, 64 runs (166 atoms): 3,452 to 7,091 s each on 4 vCPUs (AMD EPYC).", "r²SCAN relaxation in VASP, 126 runs (166 atoms): 1,033 to 8,499 s each on 16 vCPUs (AMD EPYC, Intel Xeon).", "HSE06 single point in VASP, 4 runs (166 atoms): 1,476 to 3,916 s each on 16 vCPUs (AMD EPYC)."]}